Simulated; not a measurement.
{"material": "amorphous Ga₀.₆Ta₀.₄O₁.₉ on monolayer MoSe₂", "family": "amorphous insulators on monolayer channels", "design": {"channel": "MoSe2", "host": "Ga", "guest": "Ta", "share": 0.4, "nitrogen": 0}, "what": "one cell of amorphous Ga₀.₆Ta₀.₄O₁.₉", "formula": "Ga23Ta15O72", "method": "Quenched from the melt with the learned potential PET-MAD, which also gave the vibrations, and relaxed with its cell in r²SCAN (our DFT code). The gap with vibrations is from one snapshot, so its difference from the gap at rest is noisy. A gap is at Γ. It passes over one filled level for every 20 anions, and up to as many empty ones that are spread over fewer than ten atoms. The optical permittivity is from r²SCAN in VASP.", "check_against_measurements": {"summary": "This method failed its check, against 20 barriers for holes by photoemission on MoS₂ and WS₂ of one or more layers. A change of insulator was 1.31 eV off (root mean square), where 0.5 was allowed and predicting no change gives 1.28. The values were 1.0 eV off, and the worst, one each of TiO₂ and ZnO, 2.5 eV. Three changes of channel on silica were 0.95 eV off, against 0.57. Six conduction edges by internal photoemission were from 0.4 eV too low to 1.4 eV too high. These figures are from before hydrogen was tethered to the anions in the melt. The channel's gap, which the barrier for electrons subtracts, is unchecked, as are the density, the permittivity and the bonds.", "properties": {}}, "caveats": ["By our own rule, a cell is partly crystallised if its cations' strongest Bragg peak is over half a perfect crystal's. Glassy ones have 0.15 to 0.4 of it, and some lie between.", "The hybrid's gaps of these glasses can miss those of real films by about 2 eV either way. Silica's is 9.9 eV against a measured 8.9 (Afanas'ev and Stesmans, 2000)."], "quench_ps": 13.8, "partly_crystallised": false, "density_g_cm3": 5.851, "optical_permittivity_zz": 3.477, "gap_ev": {"r2scan": 3.895, "hse06": 5.035, "dielectric_dependent_pbe0": 6.16, "dielectric_dependent_pbe0_with_vibrations": 5.959}, "cations": {"Ga": {"anions_around": 4.261, "median_bond_angstrom": 1.866}, "Ta": {"anions_around": 5.333, "median_bond_angstrom": 1.935}}, "largest_force_left_ev_angstrom": 0.045, "structure_from_learned_potential": {"lattice_angstrom": [[11.574, 0.0, 0.0], [0.0, 11.574, 0.0], [0.0, 0.0, 11.574]], "sites_fractional": [["Ta", 0.5331, 0.6899, 0.1307], ["O", 0.9943, 0.9743, 0.8205], ["O", 0.1579, 0.8839, 0.6159], ["Ta", 0.286, 0.1831, 0.1695], ["Ga", 0.0796, 0.794, 0.1236], ["Ta", 0.9621, 0.6072, 0.3463], ["O", 0.7582, 0.3288, 0.0291], ["Ga", 0.8761, 0.3794, 0.1419], ["Ga", 0.1967, 0.7168, 0.358], ["O", 0.0721, 0.686, 0.2469], ["Ga", 0.2952, 0.4834, 0.2358], ["O", 0.3051, 0.7363, 0.2373], ["O", 0.6423, 0.7863, 0.0642], ["Ga", 0.747, 0.1732, 0.9801], ["Ga", 0.5348, 0.0287, 0.848], ["Ga", 0.3653, 0.2725, 0.8974], ["O", 0.7267, 0.6148, 0.8601], ["O", 0.3048, 0.9327, 0.0686], ["Ga", 0.1278, 0.9798, 0.7352], ["O", 0.9232, 0.4947, 0.2425], ["O", 0.4062, 0.6955, 0.0299], ["O", 0.7858, 0.1188, 0.8384], ["O", 0.2611, 0.8671, 0.4015], ["Ta", 0.3304, 0.8975, 0.2259], ["O", 0.1552, 0.1023, 0.413], ["O", 0.248, 0.2763, 0.6802], ["Ga", 0.9856, 0.3544, 0.5313], ["O", 0.0647, 0.7017, 0.4654], ["O", 0.9761, 0.946, 0.4579], ["O", 0.5685, 0.0201, 0.6897], ["O", 0.439, 0.6521, 0.5034], ["O", 0.5604, 0.1603, 0.5157], ["O", 0.9534, 0.6604, 0.8155], ["O", 0.4412, 0.5459, 0.2401], ["Ta", 0.8442, 0.9868, 0.7675], ["Ta", 0.6235, 0.0023, 0.524], ["O", 0.2684, 0.3256, 0.2398], ["O", 0.3812, 0.8215, 0.6523], ["O", 0.3912, 0.4445, 0.4574], ["O", 0.1472, 0.1335, 0.109], ["Ga", 0.494, 0.3021, 0.4705], ["O", 0.0957, 0.1252, 0.666], ["O", 0.0208, 0.3297, 0.0875], ["O", 0.3808, 0.2144, 0.0459], ["Ta", 0.8031, 0.1177, 0.2521], ["Ta", 0.8202, 0.7186, 0.7583], ["O", 0.0184, 0.1956, 0.885], ["O", 0.792, 0.6431, 0.6246], ["O", 0.7953, 0.0364, 0.6185], ["O", 0.9499, 0.7574, 0.0502], ["Ga", 0.1383, 0.4073, 0.015], ["O", 0.9285, 0.2223, 0.4823], ["O", 0.9146, 0.4904, 0.4796], ["Ga", 0.0734, 0.9918, 0.3376], ["O", 0.8703, 0.5122, 0.017], ["O", 0.5795, 0.6947, 0.2953], ["Ta", 0.3202, 0.847, 0.9265], ["O", 0.6875, 0.0261, 0.1879], ["O", 0.3444, 0.0637, 0.2629], ["O", 0.746, 0.0736, 0.4061], ["O", 0.7527, 0.8641, 0.822], ["O", 0.696, 0.8589, 0.49], ["O", 0.2066, 0.5489, 0.3576], ["Ga", 0.8869, 0.0763, 0.4945], ["O", 0.3514, 0.2311, 0.4466], ["O", 0.8433, 0.7078, 0.3436], ["O", 0.0059, 0.3626, 0.6913], ["O", 0.432, 0.4034, 0.8504], ["O", 0.1084, 0.5434, 0.9401], ["Ga", 0.6052, 0.9408, 0.0862], ["Ga", 0.2579, 0.6164, 0.9732], ["Ga", 0.2418, 0.4742, 0.4976], ["Ta", 0.3745, 0.6635, 0.6623], ["O", 0.6121, 0.5527, 0.0722], ["O", 0.1428, 0.349, 0.4897], ["Ga", 0.3295, 0.9181, 0.5376], ["Ta", 0.5121, 0.5478, 0.3924], ["O", 0.4878, 0.8748, 0.1845], ["Ga", 0.9758, 0.6285, 0.9685], ["O", 0.2454, 0.576, 0.6178], ["Ga", 0.7665, 0.5102, 0.5458], ["O", 0.2436, 0.9523, 0.8382], ["O", 0.4346, 0.1513, 0.8151], ["O", 0.2063, 0.3139, 0.9017], ["Ga", 0.6965, 0.7372, 0.3983], ["O", 0.4748, 0.8967, 0.9085], ["O", 0.8062, 0.2771, 0.2453], ["Ga", 0.023, 0.8267, 0.5563], ["O", 0.3129, 0.6915, 0.8322], ["O", 0.5835, 0.3984, 0.3863], ["O", 0.6171, 0.0664, 0.98], ["O", 0.5078, 0.58, 0.7128], ["O", 0.3208, 0.0677, 0.603], ["O", 0.952, 0.0674, 0.2713], ["O", 0.1381, 0.9083, 0.2196], ["Ta", 0.2234, 0.1921, 0.5265], ["O", 0.8656, 0.1218, 0.0758], ["O", 0.2613, 0.4919, 0.0802], ["O", 0.6788, 0.4163, 0.6286], ["Ga", 0.0114, 0.1725, 0.0393], ["Ta", 0.1046, 0.2617, 0.7649], ["Ga", 0.4562, 0.1461, 0.653], ["O", 0.4744, 0.3108, 0.6384], ["O", 0.4839, 0.9467, 0.4747], ["O", 0.9073, 0.8364, 0.6652], ["Ta", 0.7153, 0.491, 0.9639], ["O", 0.1872, 0.7586, 0.0073], ["O", 0.6678, 0.5885, 0.4502], ["O", 0.6557, 0.3877, 0.8527], ["Ta", 0.5487, 0.4233, 0.733]]}, "structure_after_r2scan": {"lattice_angstrom": [[11.666, -0.184, 0.42], [-0.184, 11.441, -0.25], [0.42, -0.25, 11.654]], "sites_fractional": [["Ta", 0.5348, 0.6845, 0.1311], ["O", 0.9835, 0.9855, 0.8224], ["O", 0.1544, 0.8952, 0.6096], ["Ta", 0.2782, 0.181, 0.1661], ["Ga", 0.0865, 0.7767, 0.1304], ["Ta", 0.9542, 0.6071, 0.3442], ["O", 0.7523, 0.325, 0.0337], ["Ga", 0.8647, 0.3798, 0.1405], ["Ga", 0.199, 0.7119, 0.3561], ["O", 0.08, 0.6609, 0.243], ["Ga", 0.2986, 0.4813, 0.2319], ["O", 0.3015, 0.731, 0.2244], ["O", 0.643, 0.7847, 0.0561], ["Ga", 0.7437, 0.1667, 0.9889], ["Ga", 0.5324, 0.0373, 0.8529], ["Ga", 0.3625, 0.2823, 0.9035], ["O", 0.7317, 0.6063, 0.8577], ["O", 0.3086, 0.9331, 0.0657], ["Ga", 0.1216, 0.9871, 0.7376], ["O", 0.8917, 0.5055, 0.2386], ["O", 0.4213, 0.6619, 0.0295], ["O", 0.7738, 0.117, 0.8414], ["O", 0.2724, 0.8613, 0.399], ["Ta", 0.3269, 0.8958, 0.2213], ["O", 0.1546, 0.1045, 0.4137], ["O", 0.2429, 0.2931, 0.6732], ["Ga", 0.9903, 0.3589, 0.5336], ["O", 0.0618, 0.7057, 0.4581], ["O", 0.9728, 0.9508, 0.4565], ["O", 0.5641, 0.0223, 0.6921], ["O", 0.4556, 0.6544, 0.5039], ["O", 0.5633, 0.1634, 0.5225], ["O", 0.96, 0.6672, 0.8129], ["O", 0.4469, 0.5393, 0.2418], ["Ta", 0.8392, 0.9859, 0.7651], ["Ta", 0.6204, 0.0013, 0.5282], ["O", 0.2639, 0.3229, 0.2453], ["O", 0.3689, 0.826, 0.6527], ["O", 0.3995, 0.444, 0.465], ["O", 0.1412, 0.1343, 0.1034], ["Ga", 0.4985, 0.3011, 0.477], ["O", 0.0941, 0.1321, 0.6701], ["O", 0.0148, 0.3322, 0.0975], ["O", 0.3784, 0.2219, 0.0456], ["Ta", 0.8041, 0.114, 0.2521], ["Ta", 0.826, 0.7144, 0.7612], ["O", 0.0076, 0.2128, 0.8885], ["O", 0.7999, 0.6401, 0.6248], ["O", 0.7919, 0.0361, 0.6224], ["O", 0.961, 0.745, 0.0567], ["Ga", 0.1331, 0.4081, 0.0171], ["O", 0.9245, 0.2277, 0.4827], ["O", 0.9191, 0.4882, 0.4732], ["Ga", 0.0674, 0.0001, 0.3323], ["O", 0.8778, 0.5027, 0.998], ["O", 0.5902, 0.6905, 0.2926], ["Ta", 0.3086, 0.854, 0.9148], ["O", 0.6837, 0.0255, 0.1922], ["O", 0.3361, 0.0657, 0.2556], ["O", 0.748, 0.0686, 0.4086], ["O", 0.7509, 0.8591, 0.8248], ["O", 0.6888, 0.8553, 0.4966], ["O", 0.2224, 0.5497, 0.3646], ["Ga", 0.8813, 0.0799, 0.4962], ["O", 0.3594, 0.2272, 0.4443], ["O", 0.854, 0.7248, 0.3484], ["O", 0.0051, 0.37, 0.6925], ["O", 0.4235, 0.4215, 0.8615], ["O", 0.1209, 0.5382, 0.9333], ["Ga", 0.6069, 0.938, 0.0887], ["Ga", 0.2773, 0.6083, 0.9733], ["Ga", 0.2486, 0.4753, 0.4992], ["Ta", 0.3816, 0.6669, 0.6591], ["O", 0.6267, 0.5506, 0.0779], ["O", 0.1478, 0.3482, 0.4884], ["Ga", 0.3251, 0.9188, 0.5382], ["Ta", 0.5214, 0.5424, 0.3877], ["O", 0.485, 0.8684, 0.183], ["Ga", 0.9869, 0.6226, 0.957], ["O", 0.2508, 0.582, 0.6202], ["Ga", 0.7652, 0.5093, 0.5396], ["O", 0.2249, 0.957, 0.8423], ["O", 0.4356, 0.1587, 0.8205], ["O", 0.2047, 0.3087, 0.9026], ["Ga", 0.7005, 0.737, 0.3944], ["O", 0.4633, 0.8981, 0.8894], ["O", 0.8022, 0.2736, 0.2481], ["Ga", 0.0228, 0.8355, 0.5482], ["O", 0.321, 0.6937, 0.8334], ["O", 0.588, 0.3916, 0.3807], ["O", 0.6072, 0.0635, 0.989], ["O", 0.5099, 0.5841, 0.7117], ["O", 0.3178, 0.0746, 0.6069], ["O", 0.953, 0.0673, 0.2637], ["O", 0.1381, 0.8971, 0.2281], ["Ta", 0.2267, 0.194, 0.5265], ["O", 0.8624, 0.1167, 0.0737], ["O", 0.2543, 0.4886, 0.0845], ["O", 0.6779, 0.4165, 0.6285], ["Ga", 0.01, 0.1738, 0.0381], ["Ta", 0.1001, 0.2747, 0.7653], ["Ga", 0.4544, 0.1481, 0.6584], ["O", 0.4699, 0.3169, 0.6466], ["O", 0.4832, 0.9474, 0.4781], ["O", 0.9092, 0.8398, 0.6645], ["Ta", 0.7212, 0.4829, 0.9604], ["O", 0.1998, 0.7496, 0.0116], ["O", 0.6773, 0.585, 0.4433], ["O", 0.6453, 0.3816, 0.8553], ["Ta", 0.5475, 0.4299, 0.7398]]}, "run_times": ["r²SCAN and HSE06 on the channel in our DFT code, 2 runs (3 to 12 atoms): 10 to 58 s each on 16 vCPUs (AMD EPYC).", "melt, quench and vibrations of the glass with PET-MAD, 6 runs (110 atoms): 1,133 to 1,298 s each on 4 vCPUs (Intel Xeon).", "r²SCAN relaxation of the glass in our DFT code, 6 runs (110 atoms): 248 to 396 s each on 16 vCPUs (AMD EPYC, Intel Xeon).", "levels of the glass in our DFT code, once with HSE06 and twice with dielectric-dependent PBE0, 6 runs (110 atoms): 344 to 570 s each on 16 vCPUs (AMD EPYC).", "melt and quench of the film with PET-MAD, 16 runs (140 atoms): 1,173 to 3,253 s each on 4 vCPUs (AMD EPYC, Intel Xeon).", "relaxation of the sheet on the film with PET-MAD and D3, 16 runs (176 atoms): 311 to 1,115 s each on 4 vCPUs (AMD EPYC, Intel Xeon).", "r²SCAN+rVV10 relaxation of the stack in our DFT code, 16 runs (176 atoms): 82 to 268 s each on 16 vCPUs (AMD EPYC, Intel Xeon)."]}